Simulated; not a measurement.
{"material": "amorphous Al₅₄Lu₄₆ oxynitride with 19% N", "family": "amorphous high-κ oxides", "design": {"base": "Al", "second": "Lu", "second_percent": 46, "third": null, "third_percent": 0, "fourth": null, "fourth_percent": 0, "nitrogen": 19}, "nominal_atomic_percent": {"Al": 22.79, "Lu": 19.41, "N": 10.98, "O": 46.82}, "method": "One cell of this glass, which learned potentials quenched from the melt and DFT then relaxed. One cell's values scatter about the glass's. Springs kept the hot anions from pairing. So fast a quench leaves more disorder than a real glass has, and the composition may really crystallise or unmix. VASP then calculated the cells in r²SCAN+rVV10 at one k-point, without spin. A cell counts as relaxed if no force is over 0.15 eV/Å. A learned potential proposes how the ions follow a strain or a field, and directions in which it slides are pinned. That can leave one cell's modulus a fifth too high. The moduli are Voigt's averages, an upper bound. Neighbours are counted within 1.32 times the cation's usual distance to its three nearest anions, and their means are over the cations. The mean bond length averages each kind of bond's median. The formation energy is from the elements' crystals and molecules, whose runs had their own cutoff and k-meshes, with no correction. The electrons' responses are plain r²SCAN's. The spectrum is of independent electrons on a finer mesh, with the empty bands raised by HSE06's shift. Tauc's line is fitted where α is 30,000 to 200,000 per cm, and no gap is given where it ends well below the cells' lowest transitions. The index is at 633 nm, from ε∞ in a finite field, with that spectrum's dispersion.", "check_against_measurements": {"summary": "Against measurements on dense films and bulk glasses of oxides and oxynitrides, this method's mean error, and its root-mean-square error in a change, were: density 1% low and 5% (45 cases); Young's modulus 18% low and 21% (29 cases); index 1% high and 3% (34 cases); dielectric constant κ 3% low and 37% (76 cases); Tauc gap 13% low and 23% (31 cases, and 1 with no value). Over amorphous materials of all sorts, they were 1% high and 2% for 50 bond lengths, and 1% high and 13% for 53 coordination numbers. No formation energy or thermal conductivity was compared.", "properties": {"density": {"bar": "met", "least_change_taken_as_resolved": "12%"}, "Young's modulus": {"bar": "missed, with an error in a change of 21% (23% among films), against a bar of 11% and 64% for predicting no change", "least_change_taken_as_resolved": "26%"}, "refractive index": {"bar": "missed, with an error in a change of 4.1% among films, against a bar of 3.5% and 19% for predicting no change", "least_change_taken_as_resolved": "7%"}, "dielectric constant κ": {"bar": "missed, with an error in a change of 37% (45% among films), against a bar of 15% and 90% for predicting no change", "least_change_taken_as_resolved": "57%"}, "Tauc gap": {"bar": "missed, with an error in a change of 23%, against a bar of 9% and 39% for predicting no change", "least_change_taken_as_resolved": "26%"}, "mean bond length": {"bar": "missed, with an error in a change of 2.7% among films, against a bar of 2% and 22% for predicting no change", "least_change_taken_as_resolved": "4%"}, "mean coordination number": {"bar": "missed, with an error in a change of 13% (15% among films), against a bar of 10% and 69% for predicting no change", "least_change_taken_as_resolved": "17%"}}}, "atoms_in_the_cell": {"Al": 23, "Lu": 20, "N": 11, "O": 48}, "density_g_per_cm3": 6.424, "youngs_modulus_gpa": 137.127, "mean_coordination": 5.07, "mean_bond_length_angstrom": 2.066, "formation_energy_ev_per_atom": -3.086, "static_dielectric_constant": 11.384, "refractive_index": 1.919, "tauc_gap_ev": 4.649, "bulk_modulus_gpa": 120.278, "shear_modulus_gpa": 52.339, "electronic_dielectric_constant": 3.577, "hse06_gap_between_levels_at_gamma_ev": 3.83, "failures": [], "structure_from_the_learned_potential": {"cubic_cell_side_angstrom": 10.977, "positions_angstrom": {"Al": [[8.823, 6.538, 8.387], [6.354, 5.532, 7.156], [9.778, 9.599, 4.412], [6.124, 8.207, 8.682], [3.61, 10.122, 4.19], [3.534, 1.941, 4.93], [10.768, 2.659, 6.923], [8.001, 2.982, 2.116], [3.934, 0.072, 7.7], [3.404, 0.896, 10.741], [8.855, 5.451, 0.385], [6.723, 8.12, 0.526], [7.936, 7.49, 5.524], [3.58, 4.757, 6.235], [1.505, 4.44, 3.912], [8.129, 1.692, 8.001], [6.069, 1.094, 3.346], [10.508, 4.085, 9.239], [6.659, 9.06, 3.411], [8.823, 9.479, 7.56], [5.801, 4.081, 4.151], [7.421, 3.889, 9.847], [8.043, 2.301, 5.137]], "Lu": [[4.336, 5.77, 9.538], [3.487, 8.999, 10.193], [0.509, 1.363, 3.959], [1.212, 6.228, 0.632], [0.849, 10.379, 7.02], [8.755, 0.094, 1.68], [5.265, 2.986, 7.753], [6.433, 10.951, 9.903], [6.173, 10.449, 6.087], [3.515, 8.151, 7.024], [4.098, 6.873, 2.119], [2.103, 2.893, 8.879], [1.485, 7.295, 4.579], [1.185, 6.274, 7.934], [0.345, 1.464, 0.677], [9.181, 4.937, 5.001], [9.471, 7.515, 2.359], [9.731, 8.972, 10.155], [3.403, 3.737, 1.879], [1.382, 9.451, 1.903]], "N": [[7.957, 8.247, 8.633], [8.431, 9.452, 3.123], [5.382, 4.497, 5.909], [5.38, 7.746, 10.334], [3.409, 4.31, 8.002], [2.557, 0.616, 4.155], [6.153, 4.668, 8.84], [8.099, 6.038, 6.689], [5.372, 9.91, 8.216], [8.938, 4.991, 9.572], [7.615, 3.602, 3.868]], "O": [[8.172, 7.08, 0.613], [10.293, 9.979, 8.329], [4.903, 2.394, 3.769], [2.038, 10.828, 0.257], [3.799, 1.387, 8.979], [9.947, 10.974, 10.944], [2.629, 10.002, 8.225], [1.367, 8.328, 6.425], [5.978, 8.042, 2.162], [0.013, 8.485, 3.62], [0.319, 2.761, 10.082], [5.364, 10.429, 3.582], [9.846, 2.683, 5.375], [1.202, 1.649, 7.164], [0.952, 5.205, 9.806], [4.711, 10.782, 0.052], [2.843, 7.299, 8.915], [0.021, 0.053, 2.444], [10.434, 7.218, 8.644], [0.282, 4.246, 7.55], [10.964, 8.184, 0.796], [9.034, 8.847, 5.916], [4.947, 4.963, 2.889], [0.279, 5.379, 4.729], [2.719, 3.613, 5.049], [7.843, 0.001, 7.596], [9.554, 2.164, 1.98], [10.231, 5.595, 1.46], [3.45, 5.377, 0.533], [7.563, 9.708, 0.235], [4.067, 9.845, 5.875], [10.6, 10.881, 5.264], [8.509, 6.678, 4.066], [7.259, 0.816, 4.646], [6.517, 8.494, 5.112], [9.616, 2.458, 8.206], [2.65, 7.956, 0.871], [7.123, 2.074, 9.442], [2.835, 6.311, 5.99], [2.942, 2.477, 0.252], [2.97, 8.613, 3.484], [6.956, 1.487, 1.895], [7.699, 4.067, 0.706], [5.381, 7.013, 7.554], [7.291, 2.519, 6.715], [4.444, 1.323, 6.407], [1.395, 3.121, 2.761], [2.218, 5.743, 2.896]]}}, "structure_relaxed_by_dft": {"cubic_cell_side_angstrom": 10.923, "positions_angstrom": {"Al": [[8.773, 6.518, 8.378], [6.315, 5.511, 7.132], [9.713, 9.54, 4.413], [6.094, 8.185, 8.654], [3.591, 10.076, 4.152], [3.499, 1.931, 4.887], [10.736, 2.649, 6.863], [7.979, 2.982, 2.116], [3.917, 0.091, 7.672], [3.407, 0.893, 10.71], [8.819, 5.409, 0.384], [6.7, 8.069, 0.539], [7.868, 7.435, 5.503], [3.566, 4.725, 6.176], [1.463, 4.415, 3.85], [8.096, 1.673, 7.952], [6.024, 1.089, 3.277], [10.416, 4.046, 9.133], [6.617, 9.014, 3.403], [8.79, 9.42, 7.529], [5.798, 4.083, 4.131], [7.378, 3.87, 9.809], [8.016, 2.265, 5.081]], "Lu": [[4.306, 5.757, 9.487], [3.455, 8.977, 10.148], [0.463, 1.368, 3.93], [1.21, 6.157, 0.588], [0.855, 10.342, 6.985], [8.723, 0.094, 1.691], [5.255, 2.96, 7.726], [6.423, 10.916, 9.892], [6.149, 10.429, 6.054], [3.518, 8.119, 6.99], [4.095, 6.845, 2.083], [2.117, 2.911, 8.918], [1.503, 7.253, 4.539], [1.175, 6.257, 7.85], [0.384, 1.494, 0.703], [9.15, 4.885, 5.075], [9.435, 7.433, 2.383], [9.665, 8.929, 10.143], [3.409, 3.696, 1.919], [1.381, 9.391, 1.912]], "N": [[7.92, 8.216, 8.619], [8.388, 9.378, 3.12], [5.366, 4.482, 5.877], [5.346, 7.718, 10.304], [3.381, 4.301, 7.94], [2.525, 0.614, 4.095], [6.12, 4.658, 8.81], [8.053, 6.016, 6.698], [5.334, 9.866, 8.196], [8.886, 4.968, 9.525], [7.589, 3.588, 3.854]], "O": [[8.148, 7.039, 0.608], [10.252, 9.934, 8.293], [4.864, 2.392, 3.713], [2.043, 10.772, 0.26], [3.839, 1.398, 8.968], [9.907, 0.026, 10.881], [2.605, 9.994, 8.217], [1.345, 8.275, 6.406], [5.961, 7.985, 2.164], [0.014, 8.456, 3.626], [0.255, 2.734, 10.014], [5.323, 10.379, 3.53], [9.82, 2.631, 5.316], [1.238, 1.678, 7.129], [0.999, 5.088, 9.693], [4.711, 10.748, 0.129], [2.806, 7.286, 8.879], [10.914, 0.026, 2.439], [10.39, 7.178, 8.669], [0.153, 4.301, 7.405], [10.915, 8.123, 0.817], [8.984, 8.772, 5.897], [4.956, 4.962, 2.867], [0.274, 5.375, 4.679], [2.697, 3.602, 4.975], [7.811, 10.915, 7.55], [9.536, 2.169, 2.029], [10.199, 5.521, 1.447], [3.441, 5.307, 0.519], [7.547, 9.645, 0.262], [4.026, 9.826, 5.842], [10.503, 10.842, 5.261], [8.446, 6.591, 4.07], [7.232, 0.798, 4.566], [6.462, 8.455, 5.1], [9.57, 2.463, 8.134], [2.624, 7.896, 0.847], [7.08, 2.077, 9.374], [2.855, 6.29, 5.945], [2.874, 2.462, 0.253], [2.976, 8.559, 3.447], [6.922, 1.498, 1.839], [7.653, 4.044, 0.709], [5.357, 6.991, 7.529], [7.252, 2.471, 6.652], [4.415, 1.33, 6.363], [1.358, 3.094, 2.702], [2.206, 5.703, 2.854]]}}, "run_times": ["melt and quench on the learned potential PET-MAD-S 1.6 (with VASP's single points, to correct its pressure), 6 runs (97 to 102 atoms): 7,724 to 9,796 s each on 4 vCPUs (AMD EPYC).", "r²SCAN+rVV10 relaxation in VASP, 6 runs (97 to 102 atoms): 1,129 to 4,183 s each on 16 vCPUs (AMD EPYC, Intel Xeon).", "r²SCAN response to a field in VASP, 4 runs (97 to 102 atoms): 2,115 to 3,963 s each on 16 vCPUs (AMD EPYC, Intel Xeon).", "r²SCAN+rVV10 force constants in VASP, 4 runs (97 to 102 atoms): 781 to 1,633 s each on 16 vCPUs (AMD EPYC).", "r²SCAN+rVV10 elastic constants in VASP, 6 runs (97 to 102 atoms): 1,300 to 2,760 s each on 16 vCPUs (AMD EPYC, Intel Xeon).", "HSE06 levels in VASP, 4 runs (97 to 102 atoms): 319 to 799 s each on 16 vCPUs (AMD EPYC, Intel Xeon).", "r²SCAN optical spectrum in VASP, 4 runs (97 to 102 atoms): 948 to 1,978 s each on 16 vCPUs (AMD EPYC, Intel Xeon)."]}